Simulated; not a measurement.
{"series": "Ir(CH2CHCH)(CO)3* → Ir(CO)3* + CH2CHCH*, on the clean faces of conductors", "what_changes": "the face", "about": "These values are gathered from the members' own records, and the series may have further members that aren't given here. A pair of members is compared in the methods that have both. The methods disagree on it if two put it in opposite orders, each by more than any stated margin, and it's otherwise too close to tell if one is within that margin. Signs are counted likewise. A percentage is null where the mean size is within the margin. Agreement between methods doesn't show that they're right.", "quantities": [{"quantity": "the reaction's energy, in eV", "methods_and_checks": ["Plane-wave PAW DFT. rev-vdW-DF2 made the structures and vibrations, from starts that learned potentials proposed, and r²SCAN+rVV10, optB88-vdW and RPBE are single points on those structures. optB88-vdW is close kin to rev-vdW-DF2, so their agreement shows little, and RPBE has no dispersion, so it binds large fragments too weakly. A star marks what is adsorbed. Each fragment is alone in its cell on a clean face, where a film that grows is crowded and rough. Energies are electronic, with no zero-point energy unless they say so. Against 9 binding energies of H, O and small molecules on Ru, Rh and Ir, derived from measurements, the mean absolute error was 0.33 eV (29% of the mean size) in rev-vdW-DF2, 0.49 (43%) in r²SCAN+rVV10, 0.33 (29%) in optB88-vdW and 0.29 (25%) in RPBE. In rev-vdW-DF2, all of them were too strong. RPBE's error is mostly that of NH₃ and two alkanes, which it binds too weakly or not at all. In rev-vdW-DF2, 7 differences between them of over 0.2 eV (0.61 on average) were 25% off, and 100% had the right sign. So rev-vdW-DF2 missed our pass mark (0.2 eV and 25%, with differences under 50% off and 85% right in sign). Trends between faces are barely tested. No measured case had a halogen, a precursor or a large ligand, or was on Mo or a compound. In all 26 whole reactions that were checked against tabulated enthalpies (of metal halides, carbonyls and RuO₄), all four methods put the way from the gaseous precursor to the film too far uphill, by a mean 1.6 to 1.9 eV a molecule (47% to 57% of the mean size). Their spread doesn't show this error, and how it's shared among the steps is unknown."], "members": [{"member": "Ir(100)", "rev-vdW-DF2": -0.39, "r²SCAN+rVV10": -0.52, "optB88-vdW": -0.35, "RPBE": -0.43}, {"member": "Ir(111)", "rev-vdW-DF2": -0.57, "r²SCAN+rVV10": -0.59, "optB88-vdW": -0.56, "RPBE": -0.81}, {"member": "Ir(211)", "rev-vdW-DF2": -1.57, "r²SCAN+rVV10": -1.66, "optB88-vdW": -1.46, "RPBE": -1.66}, {"member": "IrAl(110)", "rev-vdW-DF2": -0.29, "r²SCAN+rVV10": -0.29, "optB88-vdW": -0.34, "RPBE": -0.47}, {"member": "IrSi(011)", "rev-vdW-DF2": -1.24, "r²SCAN+rVV10": -1.56, "optB88-vdW": -1.12, "RPBE": -1.28}]}, {"quantity": "the barrier, as the rise from the reactants to the highest of them, the top and the products, in eV"}]}